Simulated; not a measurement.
{"formula": "Li2CrVO4", "space_group": "C2/m", "property": "lattice thermal conductivity", "of": {"temperature_K": 600}, "method": {"name": "the phonons' Boltzmann equation with three-phonon, four-phonon and isotope scattering but none by spins, and wave-like tunnelling between branches, on forces from r²SCAN+U", "program": "The DFT code, phono3py 4.13 and FourPhonon 1.3, with our own scripts for the force constants", "known_error": "In our test of r²SCAN near 300 K on 7 crystals with such strongly damped phonons, it was typically a factor of 1.4 from the measured value, and mostly too low. None of those was a metal or a magnet, or held hydrogen."}, "notes": ["The crystal is taken as perfectly ordered, and any mixing of its elements on one kind of site, as in a solid solution, would usually lower the conductivity, and greatly if their masses differ widely.", "The conductivity is a mean over directions, for the perfect lattice as it is at 0 K, whether or not that survives to this temperature.", "The force constants were fitted to the forces in 178 randomly displaced supercells, with Born charges found by perturbation theory with PBEsol+U, on the crystal as relaxed in that, with a U of 2.8 eV on Cr and 2.4 eV on V.", "The forces are those of the ferrimagnetic state that was calculated, at 0 K. Heat that the spins carry is left out, and so is their scattering of phonons. That scattering would lower the lattice's part, above all where the spins are disordered. In our test at 300 K, MnF₂, MnO and MnTe, and NiO and Fe₂O₃ with a U, came out at 0.7 to 1.4 times their measured conductivities, but Cr₂O₃ at 3.4 times.", "The strongest bonds set the cubic forces' share, which says little of a loosely held atom.", "The carriers' medians are weighted by the heat that each mode carries, and that of the free path needn't be the product of the other two. These medians follow whichever modes still carry the heat, so more scattering can raise them.", "The carriers' speed along a direction is only its part that way, and the figures that name no direction are of the mean.", "Branches are counted from the lowest at each wavevector.", "The phonons' mesh has 1,350 wavevectors, and a listed mode's share of the heat is that of all its equivalent wavevectors together. The modes nearest Γ also stand for the longer waves that the mesh misses, so their shares, and those of the lowest frequencies, depend on the mesh. The four-phonon rates are sampled at random, so the lifetime and share of a mode that is scattered mostly that way can be far off.", "Tunnelling between branches is in the conductivity, and is left out of the shares of the heat and of the medians.", "An element's sites are numbered in the order in which the structure lists them.", "The heat capacity and the diffusivity too are the vibrations' alone.", "Wavevectors q are in the reciprocal axes of the conventional cell.", "The remaining notes are on the crystal's structure and ground state.", "In our tests on oxides, the gap in r²SCAN with a U missed measured ones by 0.5 eV on average, and was about as often too wide as too narrow.", "r²SCAN+U can choose the wrong magnetic order, or give one to a crystal that really has none."], "caution": "Some of these results are doubtful; see the notes after them.", "structure": {"cell": {"a": 9.76, "b": 2.914, "c": 5.042, "beta": 99.41}, "sites": [["Li", "4i", 0.2511, 0, 0.7587], ["Cr", "2a", 0, 0, 0], ["V", "2d", 0, 0.5, 0.5], ["O", "4i", 0.1142, 0, 0.3703], ["O", "4i", 0.3852, 0, 0.1223]], "relaxed_in": "r²SCAN+U (U = 1 eV on Cr and 1 eV on V)", "starting_structure": "a calculated one from the Materials Project"}, "values": {"conductivity_W_per_m_K": 5.0, "conductivity_by_axis_W_per_m_K": {"a": 3.1, "b": 6.4, "c": 5.5}, "principal_conductivities_W_per_m_K": [3.0, 5.5, 6.4], "isotopically_pure_conductivity_W_per_m_K": 5.0, "conductivity_in_100_nm_grains_W_per_m_K": 4.4, "conductivity_by_axis_within_one_100_nm_grain_W_per_m_K": {"a": 2.6, "b": 5.8, "c": 4.9}, "frequency_below_which_heat_is_carried_in_100_nm_grains_cm-1": {"50%": 151, "90%": 461}, "percent_of_heat_by_the_lowest_three_branches_in_100_nm_grains": 71, "lattice_thermal_diffusivity_mm2_per_s": 1.1, "isochoric_heat_capacity_MJ_per_m3_K": 4.33, "heat_carriers": {"median_free_path_nm": 6.4, "median_speed_km_per_s": 4.5, "median_lifetime_ps": 1.4, "percent_of_heat_capacity_that_carries_half_the_heat": 1.5}, "heat_carriers_along_the_best_direction": {"median_speed_km_per_s": 3.4, "median_lifetime_ps": 1.1, "percent_of_heat_capacity_that_carries_half_the_heat": 1.3}, "heat_carriers_along_the_worst_direction": {"median_speed_km_per_s": 3.2, "median_lifetime_ps": 2.6, "percent_of_heat_capacity_that_carries_half_the_heat": 0.33}, "frequency_below_which_heat_is_carried_cm-1": {"50%": 141, "90%": 432}, "percent_of_heat_by_frequency_cm-1": {"0 to 100": 34, "100 to 200": 38, "200 to 300": 15, "300 to 400": 2, "400 to 500": 4, "500 to 600": 6, "over 600": 2}, "percent_of_heat_by_branch": {"1": 14, "2": 34, "3": 27, "4": 5, "5": 3, "6": 2, "7 to 24": 16}, "modes_that_carry_the_most_heat": [{"branch": 3, "at": "q = (1/5, 0, 0)", "equivalent_wavevectors": 2, "frequency_cm-1": 50, "speed_km_per_s": 7.0, "lifetime_ps": 12, "percent_of_heat": 1.9}, {"branch": 3, "at": "q = (0, 1/15, 0)", "equivalent_wavevectors": 2, "frequency_cm-1": 68, "speed_km_per_s": 8.8, "lifetime_ps": 5.7, "percent_of_heat": 1.8}, {"branch": 2, "at": "q = (0, 1/15, 0)", "equivalent_wavevectors": 2, "frequency_cm-1": 37, "speed_km_per_s": 4.9, "lifetime_ps": 17, "percent_of_heat": 1.6}, {"branch": 3, "at": "q = (0, 1/15, 1/9)", "equivalent_wavevectors": 4, "frequency_cm-1": 88, "speed_km_per_s": 8.2, "lifetime_ps": 3.6, "percent_of_heat": 1.6}, {"branch": 2, "at": "q = (1/5, 1/15, 0)", "equivalent_wavevectors": 4, "frequency_cm-1": 51, "speed_km_per_s": 5.1, "lifetime_ps": 9.2, "percent_of_heat": 1.5}, {"branch": 3, "at": "q = (0, 0, 1/9)", "equivalent_wavevectors": 2, "frequency_cm-1": 59, "speed_km_per_s": 8.0, "lifetime_ps": 6.1, "percent_of_heat": 1.5}, {"branch": 2, "at": "q = (1/5, 1/15, −1/9)", "equivalent_wavevectors": 4, "frequency_cm-1": 63, "speed_km_per_s": 5.2, "lifetime_ps": 8.4, "percent_of_heat": 1.4}, {"branch": 2, "at": "q = (0, 0, 1/9)", "equivalent_wavevectors": 2, "frequency_cm-1": 38, "speed_km_per_s": 5.1, "lifetime_ps": 14, "percent_of_heat": 1.4}], "heat_capacity_weighted_anharmonic_linewidth_percent_of_frequency": 6.1, "that_linewidth_without_four_phonon_scattering_percent": 3.2, "cubic_forces_at_classical_thermal_displacements_percent_of_harmonic": 22, "four_phonon_percent_of_heat_carrying_phonons_scattering": 18, "tunnelling_percent_of_conductivity": 15}, "ground_state": {"method": "r²SCAN+U", "program": "dft", "energy_above_hull_meV_per_atom": 2, "magnetic_order": "ferrimagnetic", "kind_of_order_is_decided_in_this_method": false}, "notes_on_the_results": {"notes": ["The direction of the lowest principal value lies along the normal to b and c.", "The conductivity would be 26% higher without four-phonon scattering, and unchanged in the relaxation-time approximation.", "Our own correction for the longest sound waves, which phono3py's mesh samples poorly, gives 8% of the conductivity.", "The grains' walls are taken to scatter every phonon. The conductivity in grains includes 0.73 W/(m K) of tunnelling, which was calculated again with the walls' scattering added to the modes' widths. The values by axis within one grain include tunnelling.", "Tunnelling isn't calculated again for the mean values without four-phonon scattering and with one isotope of each element, but is held at 0.73 W/(m K).", "By the fitted force constants, the lowest optical mode at Γ is 222 cm⁻¹, moving the atoms mostly along b, with 38% of its kinetic energy on Li, 37% on V, 12% on Cr and 12% on O; and the lowest mode of the waves that double the cell, at the zone-boundary point q = (1, 0, 0), is 87 cm⁻¹, moving the atoms mostly along c, with 35% of its kinetic energy on O (19% on O1 and 16% on O2), 33% on Cr and 32% on V. A mode can be low because its atoms are heavy, so these shares needn't show which atom is held most loosely.", "At 600 K its phonons are strongly damped. Heat then also shifts their frequencies, which is left out, and can change the value by a third or more.", "A separate calculation of its harmonic spectrum, by frozen waves, found no imaginary mode at its own wavevectors.", "The remaining notes are on the crystal's structure and ground state.", "The magnetic order is undecided, since the lowest states are too close to rank with confidence."]}, "run_times": {"this_property": ["Drawing of randomly displaced supercells: 1 s on 4 vCPUs (AMD EPYC).", "r²SCAN+U single point, 174 runs (spin-polarised): from 7 s (24 atoms, 36 k-points) to 96 s (40 atoms, 24 k-points) on 16 vCPUs, summing to 79 min.", "r²SCAN+U single point, 8 runs (24 atoms, 3×3×3 k-mesh, spin-polarised): 38 to 49 s each on 4 vCPUs (Intel Xeon), summing to 5.9 min.", "PBEsol+U single point, 5 runs (8 atoms, spin-polarised): from 5 s (80 k-points, light settings) to 19 s (600 k-points) on 4 vCPUs (Intel Xeon), summing to 48 s.", "PBEsol+U search for the lowest filling of the orbitals, 2 runs (8 atoms, 36 k-points, spin-polarised, light settings): 4 to 14 s each on 4 vCPUs (Intel Xeon).", "PBEsol+U relaxation (8 atoms, 128 k-points, spin-polarised, 6 steps): 13 s on 4 vCPUs (Intel Xeon).", "PBEsol+U single point with band energies (8 atoms, 600 k-points, bands at 217 k-points, spin-polarised): 10 s on 16 vCPUs (Intel Xeon).", "PBEsol+U single point with band energies (8 atoms, 600 k-points, bands at 41 k-points, spin-polarised): 18 s on 4 vCPUs (Intel Xeon).", "PBEsol+U DFPT permittivity and Born charges with their ground state (8 atoms, 324 k-points, further k-points of its own for the field's response, spin-polarised): 28 s on 16 vCPUs (Intel Xeon).", "phono3py and FourPhonon, phonon Boltzmann transport with three-phonon scattering and randomly sampled four-phonon processes, after a fit of force constants to given forces (8 atoms, 1,350 three-phonon q-points): 4.8 min on 16 vCPUs (AMD EPYC).", "Together these used 23 vCPU-hours."]}}